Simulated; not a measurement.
{"formula": "Y2AuAl3", "space_group": "Cm", "property": "Bader charges", "method": {"name": "r²SCAN, with Bader's analysis of the density", "program": "our DFT code", "known_error": "In our tests on over 100 crystals, our DFT code's and VASP's mean charges of an element differed by 0.01 e in the median, and by about 0.3 e at most, in perchlorates, where our DFT code's match a calculation with all the electrons."}, "notes": ["Sites are numbered by element in the order of the structure's list, and are given only where an element's atoms differ by 0.05 e or more.", "A Bader charge is not an oxidation state: in a salt it's usually smaller, and in an alloy it also counts how the atoms share the space.", "Our own script averages the atoms' charges, and gives any maximum of the density on a bond between two like atoms of a non-metal or metalloid to those atoms.", "Electrons between the atoms, as in an electride, count as an atom's unless the density has a maximum there.", "The values leave out spin–orbit coupling."], "caution": "The crystal's structure or ground state is in some doubt; see the notes after the results.", "structure": {"cell": {"a": 10.507, "b": 4.499, "c": 7.217, "beta": 132.28}, "sites": [["Y", "2a", 0, 0, 0], ["Y", "2a", 0.0835, 0, 0.5855], ["Au", "2a", 0.3721, 0, 0.572], ["Al", "2a", 0.3755, 0, 0.1817], ["Al", "2a", 0.6951, 0, 0.9863], ["Al", "2a", 0.7063, 0, 0.3986]], "relaxed_in": "r²SCAN", "starting_structure": "a calculated one from the Alexandria database"}, "values": {"mean_charges_e": {"Y": 1.58, "Au": -2.74, "Al": -0.14}, "charges_of_unlike_sites_e": {"Y1": 1.55, "Y2": 1.62, "Al1": -0.58, "Al2": -0.31, "Al3": 0.46}, "mean_basin_volumes_Å3": {"Y": 16.6, "Au": 33.9, "Al": 19.7}}, "ground_state": {"method": "r²SCAN", "program": "our DFT code", "energy_above_hull_meV_per_atom": 32, "magnetic_order": "ferromagnetic"}, "notes_on_the_results": {"notes": ["The remaining notes are on the crystal's structure and ground state.", "DFT often gives a metal weak moments that the real one lacks, so this one's may not be real.", "The moments vanish in a run with spin–orbit coupling, so the magnetic order that is given may exist only without it."]}, "run_times": {"this_property": ["Our DFT code, r²SCAN single point with Bader charges (6 atoms, 768 k-points, spin-polarised): 43 s on 16 vCPUs (AMD EPYC)."]}}